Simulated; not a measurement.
{"formula": "TlPt2Se3", "space_group": "P-3m1", "property": "point defect", "of": {"defect": "I on Se's site"}, "method": {"name": "HSE06 supercell at one k-point, with the atoms held where r²SCAN left them after a search in PBEsol, and corrected for its size", "program": "VASP 6.6.1, with our DFT code for the band gap and the permittivities, our DFT code for the step to the valence-band top, and pydefect 0.10.1 for the correction", "known_error": "Twenty donors' levels were 0.13 eV from measured ones on average, but the eight deeper than 0.1 eV were 0.3 off and the worst 1.2. Any check of this hybrid's levels against measurement, here or in the notes, used r²SCAN's step from the supercell's highest filled level to the valence-band top. None was repeated with the hybrid's own step, which is used here. That step is calculated in our DFT code, and is taken to be the same in VASP."}, "notes": ["Charges from +1 to −1 were calculated, in a supercell of 48 atoms whose images lie 9.6 Å apart. There, at one mean-value k-point, away from Γ, VASP relaxed eleven defect structures with PBEsol, and then, with r²SCAN, the best at each charge that the defect held. A relaxation stops, often at its first step in the second functional, once it is predicted to gain under 4 meV more in the first or 8 meV in the second, and that gain is counted. One that runs out of steps may have up to 50 meV left. The size correction (after Kumagai and Oba) uses a static permittivity of 18 to 20 by axis.", "This method has missed carriers that trap themselves on low-spin Co in its oxides, so it may miss one on Pt here, and a level near a band edge may in truth be deeper.", "Only the nearest neighbours are listed, so longer bonds may be left out."], "caution": "The crystal's structure or ground state is in some doubt; see the notes after the results.", "structure": {"cell": {"a": 7.465, "c": 6.019}, "sites": [["Tl", "2d", "1/3", "2/3", 0.3448], ["Pt", "1a", 0, 0, 0], ["Pt", "3e", 0.5, 0, 0], ["Se", "6i", 0.1695, 0.8305, 0.7916]], "relaxed_in": "r²SCAN", "starting_structure": "a calculated one from the Materials Project"}, "values": {"host_band_gap_eV": 0.99, "stable_charges": [1, 0], "transition_levels": [{"charges": "+1/0", "above_valence_band_eV": 0.7, "below_conduction_band_eV": 0.29}]}, "ground_state": {"method": "r²SCAN", "program": "our DFT code", "energy_above_hull_meV_per_atom": 0, "magnetic_order": "none"}, "notes_on_the_results": {"notes": ["VASP then ran HSE06 on three of the defect's structures and on the perfect cell, with the atoms held. Those are the states that were stable in r²SCAN or might become so, and the hybrid hasn't tested any other charge. The valence-band top is the perfect cell's highest level, moved by HSE06's own step from its k-point to the true top, and the gap of 1.0 eV is HSE06's by our DFT code. These values leave out spin–orbit coupling, which narrows the ground state's gap by 0.03 eV. The step from the perfect cell's highest filled level to the valence-band top is 0.38 eV, by two HSE06 runs in our DFT code on r²SCAN's structures: the perfect supercell at its one k-point, and the crystal's own cell on a k-mesh. Having only one k-point shifts that level, usually downwards through the exact exchange, and counting the step from it cancels that error.", "As the Fermi level rises through the gap, the defect's charge goes from +1 to 0. (+1/0) lies 0.70 eV above the valence-band top and 0.29 eV below the conduction-band bottom. No negative state was found to be stable in the gap (though the crossing (0/−1) lies only 0.01 eV inside the conduction band).", "Counting from the valence-band top, the study from r²SCAN's energies, in the same gap, has (+1/0) at 0.69 eV; (0/−1) at 0.95 eV. Not all of that study's levels are settled.", "At a charge of +1, it has 3 Pt at 2.65 to 2.69 Å, where Se had 3 Pt at 2.48 to 2.53 Å, and lies 0.3 Å off the site. At a charge of 0, with one unpaired electron and 65% of the atoms' spin on one Pt and one Se, it has 3 Pt at 2.66 to 2.84 Å, where Se had 3 Pt at 2.48 to 2.53 Å, and lies 0.4 Å off the site.", "The remaining notes are on the crystal's structure and ground state.", "Without spin–orbit coupling, a narrow gap in r²SCAN of a compound of Sb, Te, Hg or Tl can be too wide as well as too narrow."]}, "run_times": {"this_property": ["Our DFT code, r²SCAN single point, 2 runs (12 atoms): 5 s (36 k-points) and 16 s (150 k-points) on 4 vCPUs.", "Our DFT code, HSE06 single point with band energies (12 atoms, 80 k-points, bands at 7 k-points): 3.2 min on 16 vCPUs (AMD EPYC).", "Our DFT code, HSE06 single point (12 atoms, 80 k-points): 78 s on 16 vCPUs (AMD EPYC).", "Our DFT code, r²SCAN single point with band energies (12 atoms, 80 k-points, bands at 4 k-points): 11 s on 4 vCPUs (AMD EPYC).", "Our DFT code, r²SCAN DFPT Γ-point phonons, permittivity and Born charges with their ground state (12 atoms, 5×5×5 k-mesh, 175-point k-mesh for the density and further k-points of its own for the field's response): 99 s on 16 vCPUs (AMD EPYC).", "pydefect, finite-size charge corrections, 13 runs: 2 to 3 s each on 4 vCPUs, summing to 33 s.", "Our DFT code, HSE06 single point of the perfect supercell for the step to the valence-band top (48 atoms, 1 k-point): 2.0 min on 16 vCPUs (Intel Xeon).", "Our DFT code, HSE06 single point with band edges for the step to the valence-band top (12 atoms, 64 k-points): 2.9 min on 16 vCPUs (Intel Xeon).", "Its runs, timed or not, include those on the perfect crystal, and the semilocal search for the defect's structures."]}}